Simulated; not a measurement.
{"formula": "Y3MoC3", "space_group": "Cmcm", "property": "plasma frequency and Fermi velocity", "method": {"name": "r²SCAN", "program": "The DFT code and BoltzTraP2 26.3.1", "known_error": "In our tests on 28 metals, its plasma frequencies missed the measured ones by 13% in the median and were mostly too high, most of all in the magnets Fe and FeSn, at 1.7 and 2.6 times the measured."}, "notes": ["BoltzTraP2 interpolated the bands from 155 irreducible k-points. The sums over the Fermi surface are at 300 K, without spin–orbit coupling. The plasma frequency is Drude's, unscreened. All electrons are taken to have one mean free path λ, which isn't calculated. Correlations that make electrons heavier are left out.", "These are the figures of the magnetic order that is given, and can change much with that order."], "caution": "The crystal's structure or ground state is in some doubt; see the notes after the results.", "structure": {"cell": {"a": 8.82, "b": 10.583, "c": 5.161}, "sites": [["Y", "4c", 0, 0.1105, 0.25], ["Y", "8g", 0.2157, 0.3838, 0.25], ["Mo", "4c", 0, 0.6917, 0.25], ["C", "4c", 0, 0.8757, 0.25], ["C", "8g", 0.2056, 0.6198, 0.25]], "relaxed_in": "r²SCAN", "starting_structure": "a calculated one from the Alexandria database"}, "values": {"plasma_frequency_eV": 2.0, "rms_fermi_velocity_1e5_m_per_s": 2.78, "resistivity_times_mean_free_path_1e-16_ohm_m2": 37.2, "lowest_plasma_frequency_eV": 1.12, "highest_plasma_frequency_eV": 2.96, "resistivity_times_mean_free_path_along_best_axis_1e-16_ohm_m2": 18.4, "resistivity_times_mean_free_path_along_worst_axis_1e-16_ohm_m2": 91.2, "spin_polarisation_of_current_percent": 18}, "ground_state": {"method": "r²SCAN", "program": "dft", "energy_above_hull_meV_per_atom": 0, "magnetic_order": "ferromagnetic", "kind_of_order_is_decided_in_this_method": false}, "notes_on_the_results": {"notes": ["The plasma frequency is 2.96 eV along c, 1.43 along b and 1.12 along a, with a root mean square of 2.00.", "The resistivity times λ is 18.4 × 10⁻¹⁶ Ω m² along c, 65.9 along b and 91.2 along a, with a harmonic mean of 37.2.", "The mean plasma frequency is 1.54 eV for the majority spin and 1.28 eV for the minority spin, which add in squares. In these sums the two spins have 0.20 and 0.14 states per eV and atom, with root-mean-square velocities of 2.76 and 2.81 × 10⁵ m/s. With one relaxation time, the current's spin polarisation is 18%, in favour of the majority spin.", "The remaining notes are on the crystal's structure and ground state.", "The magnetic order is undecided, since a rougher run with opposed spins, which are slight within the atomic spheres, ended near or below parallel spins and wasn't followed up. DFT often gives a metal weak moments that the real one lacks, so this one's may not be real."]}, "run_times": {"this_property": ["r²SCAN single point with band energies, 3 runs (14 atoms, 360 k-points, spin-polarised): from 20 s (bands at 64 k-points) to 30 s (bands at 320 k-points) on 16 vCPUs (AMD EPYC), summing to 71 s.", "BoltzTraP2, band interpolation and Boltzmann transport, 2 runs (14 atoms, 9 bands): 2 s (64 irreducible k-points) and 2 s (155 irreducible k-points) on 4 vCPUs (AMD EPYC).", "Together these used 19 vCPU-minutes."]}}